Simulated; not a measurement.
{"formula": "CrNi9Cu2", "space_group": "P4/mmm", "property": "electric field gradients and quadrupole couplings", "method": {"name": "r²SCAN", "program": "our DFT code", "known_error": "In our tests on 74 crystals, none a known magnet or with a U, 83 quadrupole couplings lay typically 10% from the measured ones, but small ones can be far off, and in four salts with nearly degenerate d orbitals Fe's Mössbauer splittings were mostly 1.6 to 3 times too large."}, "notes": ["The gradients are for atoms at rest. Vzz is the tensor's principal value of largest size. A coupling is the size of eQVzz/h, for the isotope's tabulated quadrupole moment Q (Stone, IAEA, INDC(NDS)-0833, 2021). A site's number counts its element's sites in the structure's order.", "The gradients are those of the magnetic state, whose order, uneven filling of the orbitals or slight distortion can give a site a gradient or an asymmetry that the structure's symmetry forbids. Where it makes a site's atoms differ, the largest is given. An NQR line leaves out the hyperfine field of that order, which would split it.", "The remaining notes are on the crystal's structure and ground state.", "r²SCAN puts the magnetic metals Cr, Fe and Co too low in energy beside many of their compounds, so one that has been made can seem unstable, most of all where that element is among its competing phases.", "r²SCAN can give a metal moments that are too large, or that the real one lacks, and can choose the wrong order."], "caution": "Some of these results are doubtful; see the notes after them.", "values": {"sites": {"Cr": {"Vzz_1e21_V_per_m2": 1.69, "asymmetry": 0.0, "isotope": "53Cr", "quadrupole_coupling_size_MHz": 6.15, "highest_NQR_line_MHz": 3.07}, "Ni1": {"Vzz_1e21_V_per_m2": -0.81, "asymmetry": 0.0, "isotope": "61Ni", "quadrupole_coupling_size_MHz": 3.18, "highest_NQR_line_MHz": 1.59}, "Ni2": {"Vzz_1e21_V_per_m2": 1.26, "asymmetry": 0.24, "isotope": "61Ni", "quadrupole_coupling_size_MHz": 4.94, "highest_NQR_line_MHz": 2.49}, "Ni3": {"Vzz_1e21_V_per_m2": 1.81, "asymmetry": 0.0, "isotope": "61Ni", "quadrupole_coupling_size_MHz": 7.09, "highest_NQR_line_MHz": 3.55}, "Ni4": {"Vzz_1e21_V_per_m2": null}, "Cu": {"Vzz_1e21_V_per_m2": 0.24, "asymmetry": 0.0, "Vzz_axis": "along c", "isotope": "63Cu", "quadrupole_coupling_size_MHz": 1.25, "highest_NQR_line_MHz": 0.627}}}, "structure": {"cell": {"a": 3.503, "c": 10.525}, "sites": [["Cr", "1a", 0, 0, 0], ["Ni", "1c", 0.5, 0.5, 0], ["Ni", "2e", 0, 0.5, 0.5], ["Ni", "2h", 0.5, 0.5, 0.334], ["Ni", "4i", 0, 0.5, 0.1674], ["Cu", "2g", 0, 0, 0.3348]], "relaxed_in": "r²SCAN", "starting_structure": "a calculated one from the Alexandria database"}, "ground_state": {"method": "r²SCAN", "program": "our DFT code", "energy_above_hull_meV_per_atom": 41, "magnetic_order": "ferromagnetic", "kind_of_order_is_decided_in_this_method": false}, "notes_on_the_results": {"notes": ["In 10²¹ V/m², Vzz comes out as +0.16 (asymmetry 0.46) at Ni4. That isn't given as a value, since it changes much with the k-points.", "At Cu, a coarser mesh of k-points changes the gradient by 12%.", "By Löwdin's projections, Cu's d orbitals hold 9.74 electrons, and dxy + dx²−y² − (dxz + dyz)/2 − dz² is 0.00, with z along the axis of Vzz. These counts move charge from anions to cations, so they compare only between sites with like neighbours, and to about 0.03 electron. A positive imbalance makes Vzz more positive, but uneven p orbitals, which aren't counted, often outweigh it.", "The gradient at Ni1, Ni2 and Ni3 is less sure than the known error says. In our repeats of gradients over 0.3 × 10²¹ V/m² that passed our other checks, our DFT code's and VASP's sizes differed by over a quarter at 17 of 48 sites of Ni and 12 of 44 of Ir, against 4% of all others.", "At Cr, Ni1, Ni2 and Ni3, a coarser mesh of k-points may change the gradient by up to a quarter, or by 0.04 × 10²¹ V/m² where it is small.", "The remaining notes are on the crystal's structure and ground state.", "The magnetic order is undecided, since the lowest states are too close to rank with confidence."]}, "run_times": {"this_property": ["Our DFT code, r²SCAN single point with electric field gradients, 2 runs (12 atoms, spin-polarised): 42 s (726 k-points) and 85 s (1,352 k-points) on 16 vCPUs.", "Our DFT code, r²SCAN single point (12 atoms, 800 k-points, spin-polarised): 61 s on 16 vCPUs (AMD EPYC).", "Together these used 50 vCPU-minutes."]}}